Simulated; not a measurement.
{"formula": "Cu3(PO4)2", "space_group": "P-1", "property": "band gap and magnetic moments under pressure", "method": {"name": "r²SCAN, from cells of slightly less and more volume with the shape and atoms relaxed, at 0 K", "program": "dft", "known_error": "In our tests of r²SCAN on nine mostly stiff crystals without moments, the gap's dE/d ln V was on average 1.0 eV from the measured one and its dE/dP 7 meV per GPa, though a soft crystal's error per GPa can be many times that, and those tests say nothing of a magnet's slopes."}, "notes": ["The remaining notes are on the crystal's structure and ground state.", "r²SCAN can choose the wrong magnetic order, or give one to a crystal that really has none."], "caution": "The crystal's structure or ground state is in some doubt; see the notes after the results.", "structure": {"cell": {"a": 4.843, "b": 5.359, "c": 6.175, "alpha": 72.95, "beta": 87.23, "gamma": 68.59}, "sites": [["Cu", "1a", 0, 0, 0], ["Cu", "2i", 0.273, 0.2192, 0.3182], ["P", "2i", 0.3589, 0.3445, 0.7802], ["O", "2i", 0.154, 0.6397, 0.6573], ["O", "2i", 0.2276, 0.2242, 0.0064], ["O", "2i", 0.332, 0.6607, 0.168], ["O", "2i", 0.3757, 0.1413, 0.6378]], "relaxed_in": "r²SCAN", "starting_structure": "a calculated one from the Materials Project"}, "values": {"gap_slope_with_pressure_meV_per_GPa": -43.1, "gap_slope_with_log_volume_eV": 2.61, "least_direct_gap_slope_with_log_volume_eV": 2.05, "log_moment_slope_with_log_volume": 0.24, "hydrostatic_bulk_modulus_GPa": 60.6}, "ground_state": {"method": "r²SCAN", "program": "dft", "energy_above_hull_meV_per_atom": 0, "band_gap_eV": 1.24, "magnetic_order": "antiferromagnetic"}, "notes_on_the_results": {"notes": ["With 2% less and more volume (steps of 0.02 in ln V), and the shape and atoms relaxed, in the same magnetic order, the pressure changes by +1.40 and −1.02 GPa, which is a bulk modulus of 60.6 GPa. Each 1% of volume changes a by 0.18%, b by 0.64% and c by 0.14%, and the angles too.", "The r²SCAN gap changes by −52 meV when squeezed and by +52 meV when stretched, so dE/d ln V is 2.61 eV and dE/dP is −43.1 meV per GPa.", "The least direct gap changes by −41 meV when squeezed and by +41 meV when stretched, so its dE/d ln V is 2.05 eV and its dE/dP is −33.9 meV per GPa.", "The integral of the spin density's size, which is 0.22 μB per atom, changes by −0.53% when squeezed and by +0.44% when stretched, so d ln m/d ln V is 0.24.", "The remaining notes are on the crystal's structure and ground state.", "Without a U, the gap in r²SCAN of a compound with moments on an open d shell can be several times too narrow."]}, "run_times": {"this_property": ["r²SCAN relaxation in a fixed cell, 11 runs (26 atoms, 160 k-points, spin-polarised): from 42 s (5 steps) to 88 s (6 steps) on 16 vCPUs, summing to 11 min.", "r²SCAN single point with band energies, 3 runs (26 atoms, 160 k-points, spin-polarised): from 30 s (bands at 54 k-points) to 35 s (bands at 56 k-points) on 16 vCPUs (AMD EPYC), summing to 97 s.", "Together these used 3.4 vCPU-hours."]}}